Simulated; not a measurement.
{"formula": "CsMo6Te7", "space_group": "R-3", "property": "Bader charges", "method": {"name": "r²SCAN+rVV10, with Bader's analysis of the density", "program": "our DFT code", "known_error": "In our tests on over 100 crystals, our DFT code's and VASP's mean charges of an element differed by 0.01 e in the median, and by about 0.3 e at most, in perchlorates, where our DFT code's match a calculation with all the electrons."}, "notes": ["Sites are numbered by element in the order of the structure's list, and are given only where an element's atoms differ by 0.05 e or more.", "A Bader charge is not an oxidation state: in a salt it's usually smaller, and in an alloy it also counts how the atoms share the space.", "Our own script averages the atoms' charges, and gives any maximum of the density on a bond between two like atoms of a non-metal or metalloid to those atoms.", "Electrons between the atoms, as in an electride, count as an atom's unless the density has a maximum there.", "The values leave out spin–orbit coupling."], "values": {"mean_charges_e": {"Cs": 0.79, "Mo": 0.53, "Te": -0.57}, "charges_of_unlike_sites_e": {"Mo1": 0.47, "Mo2": 0.59, "Te1": -0.43, "Te2": -0.59, "Te3": -0.6}, "mean_basin_volumes_Å3": {"Cs": 38.3, "Mo": 15.3, "Te": 37.1}}, "structure": {"cell": {"a": 10.318, "c": 25.456}, "sites": [["Cs", "6c", 0, 0, 0.1216], ["Mo", "18f", 0.012, 0.1547, 0.5442], ["Mo", "18f", 0.0173, 0.1543, 0.3646], ["Te", "6c", 0, 0, 0.2757], ["Te", "18f", 0.0016, 0.3698, 0.2967], ["Te", "18f", 0.0073, 0.3695, 0.1199]], "relaxed_in": "r²SCAN+rVV10", "starting_structure": "a calculated one from the Materials Project"}, "ground_state": {"method": "r²SCAN+rVV10", "program": "our DFT code", "energy_above_hull_meV_per_atom": 1, "magnetic_order": "none"}, "notes_on_the_results": {"notes": ["The remaining notes are on the crystal's structure and ground state.", "The ground state's Fermi level lies about 0.3 eV below a gap of about 0.9 eV, with 4 holes between them for every 28 atoms."]}, "run_times": {"this_property": ["Our DFT code, r²SCAN+rVV10 single point with Bader charges (28 atoms, 5×5×5 k-mesh): 28 s on 16 vCPUs (AMD EPYC)."]}}